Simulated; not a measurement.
{"material": "amorphous In₂₈Zn₂₈Ga₂₆Al₁₈ oxide", "family": "amorphous oxide semiconductors", "design": {"base": "In", "second": "Ga", "second_percent": 26, "third": "Zn", "third_percent": 28, "fourth": "Al", "fourth_percent": 18}, "nominal_atomic_percent": {"Al": 7.63, "Ga": 11.02, "In": 11.86, "O": 57.63, "Zn": 11.86}, "method": "One cell of this glass, which learned potentials quenched from the melt and DFT then relaxed. One cell's values scatter about the glass's. Springs kept the hot anions from pairing. So fast a quench leaves more disorder than a real glass has, and the composition may really crystallise or unmix. VASP then calculated the cells in r²SCAN+rVV10 at one k-point, without spin. A cell counts as relaxed if no force is over 0.15 eV/Å. A learned potential proposes how the ions follow a strain or a field, and directions in which it slides are pinned. That can leave one cell's modulus a fifth too high. The moduli are Voigt's averages, an upper bound. Neighbours are counted within 1.32 times the cation's usual distance to its three nearest anions, and their means are over the cations. The mean bond length averages each kind of bond's median. The formation energy is from the elements' crystals and molecules, whose runs had their own cutoff and k-meshes, with no correction. The electrons' responses are plain r²SCAN's. The spectrum is of independent electrons on a finer mesh, with the empty bands raised by HSE06's shift. Tauc's line is fitted where α is 30,000 to 200,000 per cm, and no gap is given where it ends well below the cells' lowest transitions. The index is at 633 nm, from ε∞ in a finite field, with that spectrum's dispersion.", "check_against_measurements": {"summary": "Against measurements on dense films and bulk glasses of oxides and oxynitrides, this method's mean error, and its root-mean-square error in a change, were: density 1% low and 5% (45 cases); Young's modulus 18% low and 21% (29 cases); index 1% high and 3% (34 cases); dielectric constant κ 3% low and 37% (76 cases); Tauc gap 13% low and 23% (31 cases, and 1 with no value). Over amorphous materials of all sorts, they were 1% high and 2% for 50 bond lengths, and 1% high and 13% for 53 coordination numbers. No formation energy or thermal conductivity was compared.", "properties": {"density": {"bar": "met", "least_change_taken_as_resolved": "12%"}, "Young's modulus": {"bar": "missed, with an error in a change of 21% (23% among films), against a bar of 11% and 64% for predicting no change", "least_change_taken_as_resolved": "26%"}, "refractive index": {"bar": "missed, with an error in a change of 4.1% among films, against a bar of 3.5% and 19% for predicting no change", "least_change_taken_as_resolved": "7%"}, "dielectric constant κ": {"bar": "missed, with an error in a change of 37% (45% among films), against a bar of 15% and 90% for predicting no change", "least_change_taken_as_resolved": "57%"}, "mean bond length": {"bar": "missed, with an error in a change of 2.7% among films, against a bar of 2% and 22% for predicting no change", "least_change_taken_as_resolved": "4%"}, "mean coordination number": {"bar": "missed, with an error in a change of 13% (15% among films), against a bar of 10% and 69% for predicting no change", "least_change_taken_as_resolved": "17%"}}}, "atoms_in_the_cell": {"Al": 8, "Ga": 11, "In": 11, "O": 56, "Zn": 11}, "density_g_per_cm3": 5.296, "youngs_modulus_gpa": 100.786, "mean_coordination": 4.732, "mean_bond_length_angstrom": 1.977, "formation_energy_ev_per_atom": -2.065, "bulk_modulus_gpa": 100.139, "shear_modulus_gpa": 37.825, "failures": [], "structure_from_the_learned_potential": {"cubic_cell_side_angstrom": 10.665, "positions_angstrom": {"Al": [[0.898, 0.587, 6.643], [0.911, 5.315, 10.372], [3.507, 9.976, 2.411], [9.153, 8.942, 2.363], [5.351, 0.458, 4.279], [5.925, 3.159, 0.093], [10.548, 9.217, 4.608], [5.369, 6.843, 5.696]], "Ga": [[6.48, 0.829, 6.981], [8.837, 0.871, 0.701], [2.027, 4.452, 2.959], [7.231, 4.175, 6.148], [9.606, 4.985, 8.094], [9.422, 10.037, 7.582], [6.372, 5.369, 2.834], [3.126, 7.281, 9.441], [2.523, 7.513, 4.395], [6.315, 6.309, 10.383], [5.805, 8.448, 2.17]], "In": [[4.38, 2.532, 2.465], [8.812, 3.898, 0.58], [7.222, 8.726, 4.698], [3.706, 1.777, 7.616], [4.289, 10.648, 10.144], [7.8, 2.72, 3.524], [0.047, 3.428, 5.358], [0.795, 1.237, 2.254], [0.562, 2.226, 9.064], [9.519, 7.976, 10.151], [1.441, 7.773, 1.559]], "O": [[0.31, 0.119, 8.313], [2.579, 1.331, 9.378], [4.685, 1.634, 5.63], [8.929, 9.734, 0.682], [0.381, 4.646, 3.765], [2.365, 6.283, 3.01], [8.095, 5.433, 7.225], [4.545, 9.275, 1.073], [10.494, 9.994, 2.995], [5.17, 0.449, 8.241], [8.679, 3.177, 5.359], [10.216, 10.384, 5.888], [8.028, 0.412, 8.012], [4.802, 6.451, 9.32], [9.168, 8.214, 4.242], [1.044, 8.098, 5.374], [2.559, 0.105, 6.453], [9.455, 3.396, 9.054], [7.42, 9.131, 2.639], [3.422, 3.736, 7.017], [10.637, 1.251, 0.169], [10.286, 6.076, 9.409], [7.569, 7.445, 9.666], [3.78, 7.619, 5.719], [9.944, 7.419, 1.738], [4.855, 1.699, 0.562], [0.843, 2.316, 6.957], [2.309, 0.052, 1.235], [3.338, 9.072, 9.014], [0.947, 1.736, 4.319], [6.193, 1.524, 3.152], [6.717, 10.655, 5.384], [9.226, 2.035, 2.138], [2.189, 6.777, 7.921], [1.638, 4.031, 9.417], [2.253, 6.372, 0.174], [6.36, 4.094, 4.406], [5.006, 9.415, 3.622], [7.052, 4.589, 10.254], [6.469, 7.976, 6.477], [0.246, 5.126, 6.781], [6.068, 6.748, 1.488], [8.148, 4.735, 2.491], [5.569, 4.035, 1.685], [5.525, 5.287, 6.492], [10.648, 4.706, 1.048], [2.32, 3.1, 1.654], [4.708, 3.449, 9.479], [9.518, 8.227, 7.824], [0.819, 8.584, 10.403], [3.69, 0.773, 3.389], [2.37, 8.818, 3.09], [7.573, 2.099, 10.638], [6.69, 2.723, 7.256], [6.038, 6.808, 4.049], [3.299, 3.602, 4.037]], "Zn": [[3.238, 9.0, 7.061], [0.488, 7.245, 7.076], [7.656, 7.289, 7.757], [2.776, 1.654, 4.845], [7.902, 2.301, 8.681], [4.63, 3.754, 5.41], [1.303, 10.386, 10.169], [9.865, 5.7, 2.687], [3.09, 2.986, 10.488], [4.797, 4.822, 8.209], [2.025, 4.853, 7.595]]}}, "structure_relaxed_by_dft": {"cubic_cell_side_angstrom": 10.658, "positions_angstrom": {"Al": [[0.892, 0.581, 6.639], [0.92, 5.303, 10.382], [3.501, 9.977, 2.413], [9.149, 8.933, 2.348], [5.353, 0.454, 4.271], [5.931, 3.141, 0.088], [10.543, 9.219, 4.593], [5.362, 6.853, 5.706]], "Ga": [[6.468, 0.835, 6.955], [8.823, 0.859, 0.699], [2.01, 4.456, 2.947], [7.221, 4.183, 6.145], [9.597, 4.979, 8.1], [9.406, 10.023, 7.572], [6.367, 5.361, 2.839], [3.123, 7.275, 9.438], [2.519, 7.52, 4.397], [6.31, 6.287, 10.383], [5.797, 8.444, 2.164]], "In": [[4.376, 2.536, 2.461], [8.818, 3.88, 0.601], [7.233, 8.707, 4.694], [3.716, 1.782, 7.621], [4.298, 10.635, 10.132], [7.8, 2.707, 3.537], [0.054, 3.43, 5.36], [0.795, 1.241, 2.243], [0.568, 2.222, 9.057], [9.52, 7.963, 10.137], [1.449, 7.785, 1.555]], "O": [[0.307, 0.111, 8.304], [2.578, 1.328, 9.37], [4.704, 1.625, 5.631], [8.913, 9.712, 0.665], [0.379, 4.663, 3.784], [2.366, 6.29, 3.004], [8.09, 5.441, 7.222], [4.526, 9.265, 1.068], [10.472, 10.004, 2.983], [5.169, 0.435, 8.231], [8.677, 3.181, 5.364], [10.199, 10.383, 5.874], [8.019, 0.425, 7.996], [4.796, 6.432, 9.314], [9.177, 8.193, 4.221], [1.042, 8.112, 5.381], [2.558, 0.113, 6.447], [9.454, 3.387, 9.062], [7.419, 9.121, 2.635], [3.415, 3.729, 7.003], [10.625, 1.246, 0.164], [10.28, 6.062, 9.426], [7.561, 7.44, 9.68], [3.778, 7.626, 5.726], [9.946, 7.417, 1.725], [4.853, 1.686, 0.565], [0.84, 2.311, 6.952], [2.303, 0.053, 1.238], [3.335, 9.07, 9.014], [0.941, 1.749, 4.302], [6.192, 1.522, 3.141], [6.735, 10.644, 5.356], [9.215, 2.041, 2.132], [2.184, 6.781, 7.913], [1.644, 4.026, 9.414], [2.256, 6.364, 0.184], [6.353, 4.087, 4.399], [4.991, 9.412, 3.611], [7.06, 4.574, 10.25], [6.46, 7.99, 6.482], [0.245, 5.124, 6.782], [6.048, 6.734, 1.495], [8.148, 4.734, 2.497], [5.568, 4.029, 1.672], [5.522, 5.293, 6.487], [10.656, 4.693, 1.068], [2.317, 3.099, 1.648], [4.718, 3.412, 9.453], [9.508, 8.208, 7.82], [0.825, 8.578, 10.388], [3.689, 0.783, 3.39], [2.353, 8.833, 3.101], [7.558, 2.09, 10.629], [6.677, 2.728, 7.248], [6.044, 6.805, 4.065], [3.29, 3.605, 4.031]], "Zn": [[3.229, 9.0, 7.064], [0.478, 7.232, 7.061], [7.631, 7.287, 7.769], [2.772, 1.653, 4.852], [7.897, 2.304, 8.67], [4.618, 3.771, 5.4], [1.32, 10.376, 10.144], [9.854, 5.715, 2.703], [3.095, 2.983, 10.483], [4.802, 4.804, 8.201], [2.031, 4.86, 7.589]]}}, "run_times": ["melt and quench on the learned potential PET-MAD-S 1.6 (with VASP's single points, to correct its pressure), 6 runs (97 to 104 atoms): 2,622 to 5,219 s each on 16 vCPUs (AMD EPYC).", "r²SCAN+rVV10 relaxation in VASP, 6 runs (97 to 104 atoms): 936 to 6,192 s each on 16 vCPUs (AMD EPYC).", "r²SCAN response to a field in VASP, 4 runs (99 to 104 atoms): 1,867 to 2,470 s each on 16 vCPUs (AMD EPYC, Intel Xeon).", "r²SCAN+rVV10 force constants in VASP, 4 runs (99 to 104 atoms): 1,200 to 1,743 s each on 16 vCPUs (AMD EPYC).", "r²SCAN+rVV10 elastic constants in VASP, 6 runs (97 to 104 atoms): 2,268 to 3,225 s each on 16 vCPUs (AMD EPYC, Intel Xeon).", "HSE06 levels in VASP, 4 runs (99 to 104 atoms): 359 to 482 s each on 16 vCPUs (AMD EPYC).", "r²SCAN optical spectrum in VASP, 4 runs (99 to 104 atoms): 1,870 to 3,190 s each on 16 vCPUs (AMD EPYC, Intel Xeon)."]}